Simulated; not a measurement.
{"step": "WF5* → WF4* + F*", "face": "tetragonal WSi₂(112)", "about": "Part of a network of reactions for the thermal atomic layer deposition of WSi2 on itself. The slab was cut from the crystal at rev-vdW-DF2's lattice (a = 3.226, c = 7.858 Å), and is 8.4 Å thick, with its lowest 57% of atoms held and Si outermost. In rev-vdW-DF2 it had the lowest surface energy of 19 endings of 9 low-index faces that aren't polar, each in its smallest cell, at chemical potentials midway between those of the film's equilibria with its two neighbouring solids. In rev-vdW-DF2's tests of this slab with Cl, CO and an adatom, a finer k-mesh than the energies' moved an energy of adsorption by up to 0.005 eV (0.3%), a wider cell (where the site was the same) by 0.04 eV (2.4%), and more held layers by 0.09 eV (5.5%), where the percentages are of those energies' mean size. Its outer atoms shift off their symmetric places, in patterns that lie within 0.02 eV a cell of one another. The film is taken to be this form of the crystal, though it may grow in another, or be amorphous.", "method": "Plane-wave PAW DFT in our DFT code. rev-vdW-DF2 made the structures and vibrations, from starts that learned potentials proposed, and r²SCAN+rVV10, optB88-vdW and RPBE are single points on those structures. optB88-vdW is close kin to rev-vdW-DF2, so their agreement shows little, and RPBE has no dispersion, so it binds large fragments too weakly. A star marks what is adsorbed. Each fragment is alone in its cell on a clean face, where a film that grows is crowded and rough. Energies are electronic, with no zero-point energy unless they say so. The slab is W24Si60, with its lowest 48 atoms held, in a cell of 1.24 nm² by 25 Å, with a dipole correction. Its k-mesh is 2×2 shifted for structures and 3×3 for energies, which are extrapolated from a Gaussian smearing of 0.2 eV. Each energy had a search for lower electronic states. rev-vdW-DF2's also tested for a magnet, and the other methods have spin only where it found one. Wavenumbers are with the slab held still, so by the reduced mass the stretch of a bond to one of its atoms is too low, by up to about half where that atom is much the lighter. Reactants and products are each at their lowest found, and apart, from runs that aren't among those timed here. Atoms count as bonded within 1.22 times the sum of their covalent radii plus 0.1 Å, and hollows of different stacking aren't told apart.", "search": "The learned potential PET-MAD began 18 scans and 40 guesses with the bonds half made, and refined the lowest, which it also tried at 24 other places. Another learned potential climbed from 32 copies of the lowest tops. DFT tried 3 of the lowest paths, and a lower one may exist. Moves between sites and conformers are taken to be faster than the step. One calculator jumped between all these structures, which is the likely cause of any warning on its trajectory's energy.", "known_errors": ["Against 15 barriers of small molecules on Ru, Rh, Ir and NiAl, derived from measurements (three are those of functionals that match molecular beams, one of them RPBE), the mean absolute error was 0.41 eV (46% of the mean size) in rev-vdW-DF2, 0.50 (55%) in r²SCAN+rVV10, 0.35 (39%) in optB88-vdW and 0.16 (18%) in RPBE. On average rev-vdW-DF2 put the 7 from the gas 0.56 eV (77%) too low, the 5 splittings on the surface 0.29 eV (31%) too low and the 3 recombinations 0.28 eV (22%) too high. In rev-vdW-DF2, 29 differences between them of over 0.2 eV (0.87 on average) were 58% off, and 86% had the right sign. So rev-vdW-DF2 missed our pass mark (0.2 eV and 25%, with differences under 50% off and 85% right in sign). RPBE met it. Trends between faces are barely tested. No measured case had a halogen, a precursor or a large ligand, or was on Mo or a silicide.", "In all 26 whole reactions that were checked against tabulated enthalpies (of metal halides, carbonyls and RuO₄), all four methods put the way from the gaseous precursor to the film too far uphill, by a mean 1.6 to 1.9 eV a molecule (47% to 57% of the mean size). Their spread doesn't show this error, and how it's shared among the steps is unknown.", "A random 162 steps were searched again on PET-MAD alone, about three times as hard and from another seed. In rev-vdW-DF2 its top was over 0.1 eV lower (about 14% of a typical barrier) in 24, and that much higher in 11. Only 10 of the lower ones were converged saddles that lead to the products, and those were at most 0.5 eV lower.", "As a test of the program alone, VASP made r²SCAN+rVV10 single points on the same structures for 1099 steps of smaller fragments without spin. Its barriers differed from our DFT code's by a mean 0.004 eV (0.6% of their mean size), and by at most 0.03."], "outcome": "The top is a saddle that was converged on DFT's forces, with a negative curvature along its mode. DFT relaxations from its two sides gave the structures before and after it. Those could stop at 0.05 eV/Å, so either may be a shelf and no true minimum.", "top_above_the_reactants_eV": {"rev-vdW-DF2": 0.06, "r²SCAN+rVV10": 0.11, "optB88-vdW": 0.06, "RPBE": 0.11, "range": "0.05 eV, of values near zero (0.05 eV without RPBE)"}, "reaction_energy_eV": {"rev-vdW-DF2": -0.78, "r²SCAN+rVV10": -0.75, "optB88-vdW": -0.77, "RPBE": -0.89, "range": "0.14 eV, 18% of their mean size (0.03 eV without RPBE)", "signs": "agree"}, "rates": {"about": "By transition-state theory, at kT/h over the highest in free energy of the top and the two sides, with no tunnelling, diffusion or count of equivalent paths. Where two fragments meet, a constant is per site, and is to be multiplied by both coverages. The adsorbate's atoms vibrate harmonically on a rigid slab, with imaginary modes and those under 50 cm⁻¹ raised to that, which understates the entropy of what is loosely bound.", "°C": [200, 300, 400], "forward": {"rev-vdW-DF2_zero_point_change_to_the_top_eV": -0.02, "rev-vdW-DF2_prefactor_over_the_top_at_300_°C_per_s": "4.6e+12", "log10_rate_constant_per_s": {"rev-vdW-DF2": [12.3, 12.3, 12.4], "r²SCAN+rVV10": [11.7, 11.9, 12.0], "optB88-vdW": [12.2, 12.3, 12.4], "RPBE": [11.7, 11.9, 12.0], "range": [0.6, 0.4, 0.4], "range_without_RPBE": [0.6, 0.4, 0.4]}}, "backward": {"rev-vdW-DF2_zero_point_change_to_the_top_eV": -0.01, "rev-vdW-DF2_prefactor_over_the_top_at_300_°C_per_s": "2.8e+12", "log10_rate_constant_per_s": {"rev-vdW-DF2": [3.6, 5.2, 6.3], "r²SCAN+rVV10": [3.4, 5.0, 6.1], "optB88-vdW": [3.7, 5.2, 6.3], "RPBE": [1.9, 3.7, 5.0], "range": [1.8, 1.5, 1.3], "range_without_RPBE": [0.3, 0.2, 0.2]}}}, "in_rev-vdW-DF2": {"apart": {"WF5*": "W to 1 Si and 1 W; F to 1 Si", "WF4*": "W to 2 Si; F to 1 Si", "F*": "F to 1 Si"}, "along_the_path": {"before": {"eV_against_the_top_on_the_structures_mesh": -0.04, "parting_W1–F3_Å": 2.19, "bonded": "W to 3 Si and 1 W; F to 1 Si (×2)"}, "top": {"eV_against_the_top_on_the_structures_mesh": 0.0, "parting_W1–F3_Å": 2.63, "bonded": "W to 3 Si and 1 W; F to 1 Si (×2)"}, "after": {"eV_against_the_top_on_the_structures_mesh": -0.21, "parting_W1–F3_Å": 3.42, "bonded": "W to 3 Si and 1 W; F to 1 Si (×2)"}}, "at_the_top": {"bonds_to_the_slab_Å": {"W1–Si(s)": [2.54, 2.83, 3.17], "W1–W(s)": [2.78], "F2–Si(s)": [1.66], "F3–Si(s)": [1.7]}, "own_bonds_Å": {"W1–F4": 1.86, "W1–F5": 1.91, "W1–F6": 1.89}, "bader_charge_e": -1.55, "bader_charges_e": {"W1": 1.95, "F2": -0.85, "F3": -0.87, "F4": -0.57, "F5": -0.61, "F6": -0.61}, "work_function_eV": {"clean": 4.63, "with_it": 5.43}, "d_band_centre_of_the_bonded_atoms_when_clean_eV": -0.31, "largest_move_of_a_slab_atom_Å": 0.3, "wavenumbers_cm-1": "78i 60 72 74 100 119 128 160 161 195 203 240 271 519 555 565 601 646", "structure_Å": "W1 0.00 0.00 1.54; F2 -1.32 -2.25 1.69; F3 1.77 -1.93 1.36; F4 0.45 -0.84 3.14; F5 0.35 1.69 2.37; F6 -1.80 0.49 1.87; W(s) -0.07 -0.64 -1.16; Si(s) -0.88 1.74 -0.51; Si(s) 1.91 0.80 0.08; Si(s) -1.41 -2.41 0.04; Si(s) 2.27 -1.62 -0.23"}}, "notes": ["Past the top further bonds part, to give WF3* + 2 F*, so the path doesn't end at the equation's products, and any backward rate follows only from detailed balance."], "run_times": ["a search for a fragment's poses with the learned potential PET-MAD (90 atoms): 988 s on 16 vCPUs (AMD EPYC).", "a search for a step's saddles with the learned potential PET-MAD (90 atoms): 1,344 s on 16 vCPUs (AMD EPYC).", "rev-vdW-DF2 search for a saddle and its ends in our DFT code, with the learned potential PET-MAD choosing the steps, 4 runs (90 atoms): 225 to 3,994 s each on 16 vCPUs (AMD EPYC, Intel Xeon).", "rev-vdW-DF2 relaxation of a slab in our DFT code (84 atoms): 26 s on 16 vCPUs (AMD EPYC).", "rev-vdW-DF2 single point on a slab in our DFT code, with a search for lower electronic states, 3 runs (84 to 90 atoms): 16 to 541 s each on 16 vCPUs (AMD EPYC).", "r²SCAN+rVV10 single point on a slab in our DFT code, with a search for lower electronic states, 2 runs (84 to 90 atoms): 82 to 214 s each on 16 vCPUs (AMD EPYC).", "optB88-vdW single point on a slab in our DFT code, with a search for lower electronic states, 2 runs (84 to 90 atoms): 29 to 59 s each on 16 vCPUs (AMD EPYC).", "RPBE single point on a slab in our DFT code, with a search for lower electronic states, 2 runs (84 to 90 atoms): 19 to 47 s each on 16 vCPUs (AMD EPYC).", "searches for saddles and their ends with a learned potential, and not DFT (90 atoms): 31 s on one shared H100.", "rev-vdW-DF2 force constants of an adsorbate by finite differences in our DFT code (90 atoms): 651 s on 16 vCPUs (AMD EPYC)."]}